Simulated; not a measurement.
{"formula": "Cu2S", "space_group": "Imm2", "property": "band gap", "method": {"name": "HSE06, without phonons or spin–orbit coupling, but for the values that name the coupling", "program": "dft", "known_error": "In our tests on 80 compounds of Cu or Ag, HSE06 missed the measured gap by 0.35 eV on average, and was usually too narrow."}, "notes": ["The change that spin–orbit coupling makes to the gap is from HSE06 made self-consistent with it.", "The remaining notes are on the crystal's structure and ground state.", "r²SCAN puts Cu's and Ag's filled d levels too high, so such a compound's gap is typically 0.6 to 1.1 eV too narrow, and can close."], "caution": "The crystal's structure or ground state is in some doubt; see the notes after the results.", "values": {"band_gap_eV": 0.39, "gap_type": "direct", "valence_top_at": "Γ", "conduction_bottom_at": "Γ", "least_direct_gap_eV": 0.39, "band_gap_with_spin_orbit_eV": 0.39, "least_direct_gap_with_spin_orbit_eV": 0.39}, "measured": ["Measured on Cu2S (chalcocite, P21/c): band gap 1.2 eV (direct).", "Measured on Cu2S (phase not stated): band gap 1.2 eV (0 K).", "Measured on Cu2S (monoclinic low chalcocite, P21/c): smallest direct gap 1.28 eV (nanostructure, film, UV-visible reflectance).", "Measured on Cu2S (γ (chalcocite), P21/c): smallest direct gap 1.83 eV (film, 300 K, transmission and reflection)."], "structure": {"cell": {"a": 3.683, "b": 6.082, "c": 4.063}, "sites": [["Cu", "4d", 0, 0.2927, 0], ["S", "2a", 0, 0, 0.3259]], "relaxed_in": "r²SCAN", "starting_structure": "a calculated one from the Materials Project"}, "ground_state": {"method": "r²SCAN", "program": "dft", "energy_above_hull_meV_per_atom": 66, "band_gap_eV": 0.0, "magnetic_order": "none"}, "notes_on_the_results": {"notes": ["The remaining notes are on the crystal's structure and ground state.", "Another structure of this formula, one from the Materials Project in space group P2_1/c, lies 47 meV per atom below the crystal.", "Another structure of this formula, one from the Materials Project in space group P4_32_12, lies 41 meV per atom below the crystal."]}, "run_times": {"this_property": ["HSE06 single point with band energies, 3 runs (3 atoms, 384 k-points): from 8 s (bands at 6 k-points) to 17 s (bands at 4 k-points) on 16 vCPUs, summing to 34 s.", "HSE06 single point (3 atoms, 384 k-points): 8 s on 16 vCPUs (Intel Xeon).", "r²SCAN+SOC single point with band energies (3 atoms, 245 k-points, with a search for the band edges over many further k-points): 22 s on 4 vCPUs (Intel Xeon).", "HSE06+SOC single point with band energies, 3 runs (3 atoms, 384 k-points): from 73 s to 82 s (both of those: bands at 4 k-points) on 16 vCPUs, summing to 3.9 min.", "Together these used 75 vCPU-minutes."]}}